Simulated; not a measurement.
{"formula": "SrAgIO6", "space_group": "P312", "property": "effective masses", "method": {"name": "r²SCAN without spin–orbit coupling or phonons, as the bare bands' conductivity masses, averaged over each edge's carriers at 300 K", "program": "The DFT code and BoltzTraP2 26.3.1"}, "notes": ["A carrier's mass is the harmonic mean over directions.", "The distance to the next band is the least at one k-point, among the states within 0.1 eV of the edge.", "Spin–orbit coupling on its heavy atoms can change the masses markedly.", "The moments are held in their order, which a real crystal may have lost at 300 K. Another order, even of nearly the same energy, can halve or double a heavy mass.", "Values are capped at 50 mₑ. A heavier mass is only rough, and the interpolation's noise can make it far too light.", "The remaining notes are on the crystal's structure and ground state.", "r²SCAN can choose the wrong magnetic order, or give one to a crystal that really has none."], "caution": "Some of these results are doubtful; see the notes after them.", "values": {"electron_mass_mₑ": 5.2, "electron_masses_by_direction_mₑ": {"in the ab plane": 3.5, "along c": "over 50"}, "electron_density_of_states_mass_mₑ": 8.3, "effective_density_of_conduction_states_at_300_K_per_cm3": 6e+20, "distance_to_the_next_conduction_band_of_its_spin_eV": 0.24, "hole_mass_mₑ": 9.8, "hole_masses_by_direction_mₑ": {"in the ab plane": 6.6, "along c": "over 50"}, "hole_density_of_states_mass_mₑ": 13, "effective_density_of_valence_states_at_300_K_per_cm3": 1.2e+21, "distance_to_the_next_valence_band_of_its_spin_eV": 0.0}, "structure": {"cell": {"a": 5.401, "c": 5.261}, "sites": [["Ag", "1a", 0, 0, 0], ["Sr", "1d", "1/3", "2/3", 0.5], ["I", "1e", "2/3", "1/3", 0], ["O", "6l", 0.3738, 0.0572, 0.7934]], "relaxed_in": "r²SCAN", "starting_structure": "a calculated one from the Alexandria database"}, "ground_state": {"method": "r²SCAN", "program": "dft", "energy_above_hull_meV_per_atom": 54, "magnetic_order": "antiferromagnetic", "kind_of_order_is_decided_in_this_method": false}, "notes_on_the_results": {"notes": ["Electrons: 3.49 mₑ in the ab plane and 630 along c, with a harmonic mean of 5.22. Their density-of-states mass, with all bands and valleys, is 8.27 mₑ. At the edge's own wavevector, the next band of its spin lies 0.43 eV higher. Among the states within 0.1 eV of the edge, that vertical distance falls to about 0.24 eV.", "Holes: 6.57 mₑ in the ab plane and 1200 along c, with a harmonic mean of 9.83. Their density-of-states mass, with all bands and valleys, is 13.4 mₑ. Two bands of one spin meet at the edge, to within 5 meV.", "The gap of these bands, 0.72 eV, is well under HSE06's, 1.86, so their edges may be other states than the real ones, or have other shapes.", "The magnetic cell is twice as large as the crystal's primitive cell. That folds the bands, so the next band can be the same one, brought from another wavevector.", "The remaining notes are on the crystal's structure and ground state.", "The magnetic order is undecided, since the lowest states are too close to rank with confidence.", "The gap depends on the order: in r²SCAN and on the same k-points, another state, with a net moment of 2.0 μB per formula unit, has a gap that is 0.09 eV narrower.", "Without a U, the gap in r²SCAN of a compound with moments on an open d shell can be several times too narrow."], "on_the_method": {"known_error": "We have no test on magnets or on bands as narrow as its electrons' and holes', whose masses depend strongly on the functional, and whose real carriers often hop as small polarons."}}, "run_times": {"this_property": ["r²SCAN single point with band energies, 5 runs (18 atoms, 192 k-points, spin-polarised): from 27 s (bands at 35 k-points) to 1.9 min (bands at 320 k-points) on 16 vCPUs (Intel Xeon), summing to 5.9 min.", "BoltzTraP2, band interpolation and Boltzmann transport (18 atoms, 8 bands, 191 irreducible k-points): 5 s on 4 vCPUs (Intel Xeon).", "Together these used 95 vCPU-minutes."]}}